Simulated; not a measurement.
{"film": "amorphous SnO₂", "gas": "Ne", "method": "Plane-wave PAW DFT in VASP 6.6.1, at Γ, in fixed periodic cells with one neutral molecule or atom of the gas. The learned potential PET-MAD-S 1.6, with D3, proposed the sites and paths, and chose the optimiser's steps. Any structure here was then relaxed on r²SCAN+rVV10's own forces, with a cutoff of 400 eV and VASP's standard PAW datasets for most non-metals. Those settings also gave the vibrations, and leave multiple bonds such as N₂'s about 1% too long. Energies are single points at those structures, with more accurate datasets and a cutoff of 600 eV, in r²SCAN+rVV10, rev-vdW-DF2, PBE0-D3(BJ) and r²SCAN. The last lacks long-range dispersion, and any of them may prefer another site or path than the first's. Spin is assumed to be absent. Energies have no zero-point or thermal term, unless they say so.", "cells": "The film is modelled by 6 periodic cells, with no surface, which were chosen from 8 for a low energy and a wide gap. First the learned potential PET-MAD-S 1.6 quenched them from the melt at a median of about 60 K/ps, with springs to keep hot anions from pairing. r²SCAN, in an earlier build of our DFT code, then aged each by keeping whichever of over 100 local disturbances lowered it, and r²SCAN+rVV10 relaxed it to zero stress. This case tried 5 of them, with their atoms relaxed again in VASP.", "check_against_measurements": "This case has no verdict of its own. r²SCAN+rVV10's medians, with zero-point energy, were compared with measurements by marks that were set beforehand. Plain, melt-quenched amorphous SiO₂ passes, against silica glass. For He, Ne, H₂, O₂, Ar and N₂ the barriers to diffusion are off by 0.11 eV (14%) on average, and the permeabilities, at 200 to 1,000 °C, by a factor of 5. With Kr too, the permeabilities' activation energies are off by 0.16 eV (19%). Ar's barriers are too high, and O₂'s and N₂'s too low. SiO₂ of ordinary density that was built by bond switching is too open: its permeabilities are about 30 times too high, and their activation energies just miss their mark of 25%. A looser set of four barriers to diffusion, whose real films may differ from these cells, is off by 44%, and misses its mark of 35%. He's in amorphous ZrSiO₄ is within 1%, and water's is too low by under 10% in SiO₂ and by about a quarter in porous SiCOH, but H₂'s in hydrogenated carbon is six times too high. Against membranes that probably have pores or defects, with no mark, the activation energies of He and H₂ in SiC:H are six to eight times too high, and in the most methylated SiCOH, He's is about 20% too high and CO₂'s a third of the measured one. So a deposited film may pass a gas far more easily than these cells do.", "known_errors": "These are of the barrier to permeation in r²SCAN+rVV10, with percentages of the values' mean size. A case's cells scatter by 0.42 eV (37%) on average, as a standard deviation, so a median of five is itself rough. In cells of 22 films, nearly all of light elements, eight k-points or single points in a second code (our DFT code) each moved it by under 0.01 eV (under 1%) on average. Relaxing at the final settings moved it by 0.02 eV (1%), mostly through one cell that fell by a fifth. In the learned potential, eight copies of the cell with one molecule lowered it by 0.04 eV (3%) on average, and by up to 0.12 eV, in the 20 that converged. A harder search from another seed gave the same value, to 0.03 eV, in 24 of 28 cells, a lower one in two, a higher one in one, and no path in one. ", "film_alone": {"atoms_in_a_cell": {"O": 70, "Sn": 35}, "density_g_per_cm3": 6.69, "median_gap_at_Γ_eV": {"r²SCAN+rVV10": 1.2, "rev-vdW-DF2": 0.68, "PBE0-D3(BJ)": 2.98, "r²SCAN": 1.22}}, "definitions": "A cell's path is the lowest that was found on which the gas can go on without end, in any one direction, through the periodic film. A window is a narrow place between two voids, and a top is a maximum of the energy along a path. The barrier to permeation is the highest top's energy minus the free gas's, and is negative where the whole path lies below that. The barrier to diffusion is that top's energy minus the cell's lowest site's, for a gas that has come to equilibrium among the sites. The gas has to stay whole, with no new covalent bond, though it may bind to a metal's ion, and H₂O, NH₃, HF and H₂ to any cation. Nothing here includes pinholes, cracks, grain boundaries, pores wider than a cell or transport after a reaction, any of which can carry far more in a real film. The potential searched the windows, dropping any hop in which the gas reacts, and it alone shows that a path joins up. DFT converged those of its tops that could be the highest, and their rivals, and then relaxed to both sides of the highest. A ring is a loop of the film's bonds at that top. The gas is followed in straight lines from the top to the minima on both sides, and may cross the smallest ring well before or after the top, which counts only if that ring is still whole. A larger ring is also named if one was found around the gas at the top. A top's lowest vibration is taken for the one along the path, and is left out. The gas's vibrations are harmonic, with the film held. One whose force constant is negative or under 0.05 eV/Å² is listed as soft, and is raised to that wherever it's used. The film's strain energy is that of its atoms as they stand, with the gas taken away, minus the relaxed film's. Two of the film's atoms count as bonded up to 0.33 Å beyond their covalent radii's sum, but not a metal to a metal, Si or Ge, nor two cations that only share an edge. A bond is listed as broken or made only if their distance also changes by more than 0.5 Å.", "cells_with_a_value": 5, "median_barrier_to_permeation_eV": {"r²SCAN+rVV10": 2.7, "rev-vdW-DF2": 2.95, "PBE0-D3(BJ)": 2.82, "r²SCAN": 2.86}, "methods_with_dispersion_agree_on_that": {"on_the_sign": true, "spread_eV": 0.25, "as_a_percent_of_r²SCAN+rVV10's": 9}, "median_barrier_to_diffusion_eV": {"r²SCAN+rVV10": 2.23, "rev-vdW-DF2": 2.23, "PBE0-D3(BJ)": 2.23, "r²SCAN": 2.23}, "r²SCAN+rVV10's_medians_with_the_gas's_zero-point_energy_eV": {"permeation": 2.76, "diffusion": 2.24}, "rough_permeability": {"about": "By transition-state theory at each cell's highest top alone: (kT/h) × (q_top/q_gas) × exp(−E/kT) × L²/(3V) ÷ RT. E is the barrier to permeation with no zero-point energy, L the path's repeat and V the cell's volume. q_top is the partition function of the gas's vibrations there, less the lowest, and q_gas the free ideal gas's in a unit volume, both from the bottoms of their wells. Every method takes r²SCAN+rVV10's vibrations. For a dilute gas, the flux through a film is this times the difference in pressure, divided by the thickness. It leaves out other paths and tops, tunnelling, the film's own motion and any change in the film on heating. It's therefore uncertain by a power of ten at best, and by many where the barrier is high, the film is cold or the cells differ.", "median_log10_of_mol_per_m_s_Pa": {"25 °C": {"r²SCAN+rVV10": -60.3, "rev-vdW-DF2": -64.2, "PBE0-D3(BJ)": -62.5, "r²SCAN": -63.1}, "200 °C": {"r²SCAN+rVV10": -43.1, "rev-vdW-DF2": -45.6, "PBE0-D3(BJ)": -44.6, "r²SCAN": -44.9}, "400 °C": {"r²SCAN+rVV10": -34.4, "rev-vdW-DF2": -36.2, "PBE0-D3(BJ)": -35.6, "r²SCAN": -35.7}}, "r²SCAN+rVV10's_in_each_cell": {"25 °C": [-60.5, -67.8, -44.5, -60.3, -56.1], "200 °C": [-43.4, -48.0, -33.3, -43.1, -40.5], "400 °C": [-34.7, -37.9, -27.6, -34.4, -32.6]}}, "by_cell": {"cell 1": {"search": "The potential tried 72 windows and relaxed 31 hops among 35 sites, in 19,099 force calls. The path repeats after 11.1 Å. DFT was run at 4 of its 6 tops, and at 0 of rival paths.", "highest_top": {"energy_above_the_free_gas_eV": {"r²SCAN+rVV10": 2.7, "rev-vdW-DF2": 3.01, "PBE0-D3(BJ)": 2.82, "r²SCAN": 2.86}, "r²SCAN+rVV10": {"it_is": "a converged saddle", "zero-point_energy_above_the_free_gas's_eV": 0.05, "gas's_wavenumbers_per_cm": [320, 500], "nearest_contacts_Å": "Ne···O 2.08, Ne···O 2.18, Ne···O 2.31, Ne···O 2.34, Ne···O 2.40, Ne···Sn 2.51", "gas's_Bader_charge": -0.07, "from_its_centre_to_the_untouched_film's_nearest_atom_Å": 1.66, "film's_largest_move_Å": "O 1.05", "film's_strain_energy_eV": 0.93, "part_of_that_which_stays_once_the_film_is_relaxed_without_the_gas_eV": 0.04, "film's_bonds_changed": {"made": {"Sn–O": 1}}, "film's_atoms_within_4_Å_of_that_centre": "O 0.49 -0.94 1.80; O -0.49 0.14 -2.12; O -1.98 -1.15 0.30; O 2.03 1.17 -0.06; O -0.90 2.21 -0.27; Sn 0.76 1.90 -1.45; Sn 1.63 0.79 2.00; Sn -1.46 -1.56 -1.67; Sn -1.50 -0.71 2.36; Sn -2.14 1.49 -1.80; O -2.51 1.16 1.92; O 0.04 0.81 3.42; O 3.21 -0.38 1.53; O 1.61 -3.19 0.70; O -3.08 -0.29 -2.08; O -0.59 2.53 -2.79; O -1.17 -3.51 -1.17; Sn 0.94 -2.74 2.61; O -0.72 3.11 2.29; O -0.73 -3.56 1.64"}}, "barrier_to_diffusion_eV": {"r²SCAN+rVV10": 2.17, "rev-vdW-DF2": 2.07, "PBE0-D3(BJ)": 2.22, "r²SCAN": 2.18}, "the_step_across_that_top_in_r²SCAN+rVV10": {"gas's_move_Å": 3.4, "film's_largest_move_Å": 0.7, "smallest_ring_found_that_the_gas_passes_through": "Sn₄O₄", "top_above_the_minima_on_its_two_sides,_at_the_relaxations'_settings_eV": [1.01, 2.18]}}, "cell 2": {"search": "The potential tried 74 windows and relaxed 117 hops among 51 sites, in 53,609 force calls. The path repeats after 10.7 Å. DFT was run at 5 of its 9 tops, and at 4 of rival paths.", "highest_top": {"energy_above_the_free_gas_eV": {"r²SCAN+rVV10": 3.15, "rev-vdW-DF2": 3.29, "PBE0-D3(BJ)": 3.34, "r²SCAN": 3.32}, "r²SCAN+rVV10": {"it_is": "a converged saddle", "zero-point_energy_above_the_free_gas's_eV": 0.04, "gas's_wavenumbers_per_cm": [230, 450], "nearest_contacts_Å": "Ne···O 2.18, Ne···O 2.20, Ne···Sn 2.46, Ne···O 2.49, Ne···O 2.57, Ne···Sn 2.60", "gas's_Bader_charge": -0.06, "from_its_centre_to_the_untouched_film's_nearest_atom_Å": 0.65, "film's_largest_move_Å": "O 1.57", "film's_strain_energy_eV": 2.01, "film's_bonds_changed": {"broken": {"Sn–O": 1}, "made": {"Sn–O": 3}}, "film's_atoms_within_4_Å_of_that_centre": "O 1.27 1.77 0.13; O -0.98 -1.86 0.63; Sn -2.42 -0.43 0.05; O -1.71 1.55 -0.92; O 1.78 -1.28 -1.34; Sn 2.58 0.00 0.29; O -1.66 -0.62 -2.08; Sn 0.02 2.52 -1.20; O 1.93 -1.59 1.26; Sn 0.67 -2.82 -0.35; O -0.14 0.25 2.96; O 0.91 1.08 -2.66; O -2.48 1.00 1.50; Sn 0.13 -0.72 -3.10; O -0.14 -2.58 -2.29; O 2.78 1.25 1.90; O 3.62 1.50 -0.64"}}, "barrier_to_diffusion_eV": {"r²SCAN+rVV10": 2.49, "rev-vdW-DF2": 2.41, "PBE0-D3(BJ)": 2.48, "r²SCAN": 2.49}, "the_step_across_that_top_in_r²SCAN+rVV10": {"gas's_move_Å": 2.4, "film's_largest_move_Å": 1.0, "smallest_ring_found_that_the_gas_passes_through": "Sn₄O₄", "top_above_the_minima_on_its_two_sides,_at_the_relaxations'_settings_eV": [0.08, 0.61]}}, "cell 3": {"search": "The potential tried 71 windows and relaxed 13 hops among 25 sites, in 7,863 force calls. The path repeats after 11.1 Å. DFT was run at 2 of its 4 tops, and at 0 of rival paths.", "highest_top": {"energy_above_the_free_gas_eV": {"r²SCAN+rVV10": 1.77, "rev-vdW-DF2": 2.04, "PBE0-D3(BJ)": 1.9, "r²SCAN": 1.93}, "r²SCAN+rVV10": {"it_is": "a converged saddle", "zero-point_energy_above_the_free_gas's_eV": 0.04, "gas's_wavenumbers_per_cm": [270, 400], "nearest_contacts_Å": "Ne···O 2.22, Ne···O 2.24, Ne···O 2.38, Ne···O 2.51, Ne···O 2.64, Ne···Sn 2.75", "gas's_Bader_charge": -0.06, "from_its_centre_to_the_untouched_film's_nearest_atom_Å": 1.67, "film's_largest_move_Å": "O 0.58", "film's_strain_energy_eV": 0.74, "film's_bonds_changed": "none", "film's_atoms_within_4_Å_of_that_centre": "O -1.68 0.05 1.46; O 0.46 1.56 -1.55; O 0.31 -2.34 0.30; O 2.43 0.04 0.63; O 1.83 -0.61 -1.80; Sn -0.88 -1.72 1.95; Sn 0.16 -0.24 -2.77; O -1.40 -1.36 -2.09; Sn 2.40 1.36 -0.99; O 0.00 2.60 1.36; Sn 2.31 -1.89 -0.25; Sn -1.65 1.79 2.21; O -2.23 -2.41 0.51; Sn -0.11 3.28 -0.60; O 0.62 -1.09 3.18; Sn -1.17 -3.07 -1.00; O -1.49 0.96 -3.25; Sn 2.56 -0.43 2.67; O 2.00 3.34 -0.27"}}, "barrier_to_diffusion_eV": {"r²SCAN+rVV10": 1.62, "rev-vdW-DF2": 1.71, "PBE0-D3(BJ)": 1.56, "r²SCAN": 1.62}, "the_step_across_that_top_in_r²SCAN+rVV10": {"gas's_move_Å": 3.1, "film's_largest_move_Å": 0.7, "smallest_ring_found_that_the_gas_passes_through": "Sn₅O₅", "top_above_the_minima_on_its_two_sides,_at_the_relaxations'_settings_eV": [0.93, 0.37]}}, "cell 4": {"search": "The potential tried 74 windows and relaxed 57 hops among 35 sites, in 29,123 force calls. The path repeats after 15.9 Å. DFT was run at 1 of its 9 tops, and at 3 of rival paths.", "highest_top": {"energy_above_the_free_gas_eV": {"r²SCAN+rVV10": 2.71, "rev-vdW-DF2": 2.95, "PBE0-D3(BJ)": 2.92, "r²SCAN": 2.88}, "r²SCAN+rVV10": {"it_is": "a converged saddle", "zero-point_energy_above_the_free_gas's_eV": 0.05, "gas's_wavenumbers_per_cm": [320, 470], "nearest_contacts_Å": "Ne···O 2.19, Ne···O 2.20, Ne···Sn 2.31, Ne···Sn 2.39, Ne···O 2.42, Ne···O 2.44", "gas's_Bader_charge": -0.07, "from_its_centre_to_the_untouched_film's_nearest_atom_Å": 1.64, "film's_largest_move_Å": "O 0.58", "film's_strain_energy_eV": 1.01, "film's_bonds_changed": "none", "film's_atoms_within_4_Å_of_that_centre": "O 1.23 1.27 -1.30; O -0.98 -0.62 1.87; Sn -2.31 -0.13 -0.07; Sn 2.34 0.47 0.20; O 1.79 -1.46 0.73; O -1.43 0.19 -1.97; O -1.59 -2.01 -0.07; O 1.41 1.14 1.87; Sn 0.51 -0.16 -2.56; O -2.06 1.83 0.49; Sn -0.19 -2.48 1.52; Sn 0.13 0.15 3.30; O 2.46 -0.83 -2.13; O 0.05 -2.11 -2.64; O 0.38 3.66 -0.21; O 0.25 -3.77 0.00; O -3.53 -0.02 1.62; O 3.23 2.22 -0.14; O 0.72 -1.76 3.44; Sn -1.27 -3.42 -1.52; O -1.71 2.93 -2.12"}}, "barrier_to_diffusion_eV": {"r²SCAN+rVV10": 2.23, "rev-vdW-DF2": 2.23, "PBE0-D3(BJ)": 2.23, "r²SCAN": 2.23}, "the_step_across_that_top_in_r²SCAN+rVV10": {"gas's_move_Å": 5.0, "film's_largest_move_Å": 0.3, "smallest_ring_found_that_the_gas_passes_through": "Sn₅O₅", "top_above_the_minima_on_its_two_sides,_at_the_relaxations'_settings_eV": [2.12, 0.82]}}, "cell 5": {"search": "The potential tried 73 windows and relaxed 31 hops among 24 sites, in 18,458 force calls. The path repeats after 15.6 Å. DFT was run at 2 of its 8 tops, and at 1 of rival paths.", "highest_top": {"energy_above_the_free_gas_eV": {"r²SCAN+rVV10": 2.47, "rev-vdW-DF2": 2.57, "PBE0-D3(BJ)": 2.67, "r²SCAN": 2.64}, "r²SCAN+rVV10": {"it_is": "a converged saddle", "zero-point_energy_above_the_free_gas's_eV": 0.04, "gas's_wavenumbers_per_cm": [300, 400], "nearest_contacts_Å": "Ne···O 2.14, Ne···O 2.27, Ne···O 2.28, Ne···O 2.34, Ne···O 2.49, Ne···Sn 2.78", "gas's_Bader_charge": -0.05, "from_its_centre_to_the_untouched_film's_nearest_atom_Å": 1.53, "film's_largest_move_Å": "O 0.85", "film's_strain_energy_eV": 1.37, "film's_bonds_changed": {"broken": {"Sn–O": 1}, "made": {"Sn–O": 2}}, "film's_atoms_within_4_Å_of_that_centre": "O -0.15 2.09 0.42; O -1.47 -0.38 -1.69; O 0.01 -2.27 -0.23; O 2.18 -0.83 0.17; O -0.17 -0.54 2.42; Sn -0.12 1.53 2.32; Sn 1.23 -1.98 1.52; Sn 0.88 -1.54 -2.17; Sn -3.15 -0.38 -0.72; O 2.05 1.62 1.97; O 2.51 -0.23 -2.23; Sn -1.34 1.20 -2.96; O -0.53 2.82 -2.10; O -3.33 0.32 1.25; O 0.17 0.00 -3.62; Sn 3.43 0.24 1.24; O -3.25 -2.14 0.49; Sn -0.50 3.94 0.06"}}, "barrier_to_diffusion_eV": {"r²SCAN+rVV10": 2.61, "rev-vdW-DF2": 2.59, "PBE0-D3(BJ)": 2.69, "r²SCAN": 2.64}, "the_step_across_that_top_in_r²SCAN+rVV10": {"gas's_move_Å": 4.1, "film's_largest_move_Å": 0.4, "smallest_ring_found_that_the_gas_passes_through": "Sn₆O₆", "top_above_the_minima_on_its_two_sides,_at_the_relaxations'_settings_eV": [1.22, 1.88]}}}, "run_times": ["r²SCAN+rVV10 relaxation and vibrations of the free gas, in VASP (1 atoms): 50 s on 16 vCPUs (AMD EPYC).", "single points in r²SCAN+rVV10, then rev-vdW-DF2, then r²SCAN, then PBE0-D3(BJ), in VASP, 16 runs (1 to 106 atoms): 209 to 10,110 s each on 16 vCPUs (AMD EPYC, Intel Xeon).", "r²SCAN+rVV10 relaxation of the film alone, in VASP, 12 runs (105 atoms): 371 to 1,690 s each on 16 vCPUs (AMD EPYC, Intel Xeon).", "the search for sites and paths with the learned potential PET-MAD-S 1.6, 5 runs (106 atoms): 1,456 to 8,574 s each on 16 vCPUs (AMD EPYC, Intel Xeon).", "r²SCAN+rVV10 relaxation of the gas at a site, in VASP, 12 runs (106 atoms): 352 to 650 s each on 16 vCPUs (AMD EPYC, Intel Xeon).", "r²SCAN+rVV10 search for the saddle at a top, in VASP, 22 runs (106 atoms): 611 to 8,980 s each on 16 vCPUs (AMD EPYC, Intel Xeon).", "r²SCAN+rVV10 relaxations from both sides of the highest top, in VASP, 5 runs (106 atoms): 3,355 to 4,715 s each on 16 vCPUs (AMD EPYC, Intel Xeon).", "single points in r²SCAN+rVV10, in VASP, 10 runs (105 atoms): 559 to 1,385 s each on 16 vCPUs (AMD EPYC, Intel Xeon).", "r²SCAN+rVV10 vibrations of the gas in the held film, in VASP, 10 runs (106 atoms): 909 to 1,855 s each on 16 vCPUs (AMD EPYC, Intel Xeon)."]}